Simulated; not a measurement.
{"reaction": "RuF6 + H2 → RuHF5 + HF", "what": "Exchange of F in ruthenium hexafluoride with H2, in the gas", "about": "Each species is calculated as one uncharged molecule in vacuum, in its lowest form found, whatever its form in a real solid, liquid or vapour. Molecules are chosen to fill series, and some have never been made.", "series": ["Exchange of F in MF6 with H2, in the gas", "Exchange of F in RuF6 with a co-reactant, in the gas"], "method": {"program": "The DFT code, in Gaussian basis sets, with all electrons and scalar relativity (X2C).", "structures": "Shapes, conformers and spins were searched with the learned potential OrbMol-v2. The lowest few of each spin were then relaxed in PBE0-D3(BJ), which also gave the harmonic vibrations. That used x2c-TZVPPall on C and H, and the energies' basis on other atoms.", "energies": "Single points on those structures, each with a search for lower electronic states, in x2c-TZVPPall (quadruple zeta from K on) with added diffuse functions, and with no counterpoise correction. Open shells are unrestricted, and so is a singlet where that lowers it. Each species has the spin that is lowest in ωB97M-V, which is the main method. ωB97M(2) is a double hybrid. Its second-order term can fail badly for a partly filled d shell, above all in the first row.", "CCSD(T)": "On restricted Hartree–Fock orbitals, in x2c-TZVPPall, plus MP2's change on going to x2c-QZVPPall with added diffuse functions. Hf to Hg instead have cc-pwCVTZ-PP and cc-pwCVQZ-PP, with core potentials. The valence is correlated, with any shells just under it, and the rest is frozen. It isn't extrapolated to a complete basis.", "thermal_terms": "An ideal gas at 1 bar, of rigid rotors with PBE0-D3(BJ)'s unscaled harmonic vibrations. The entropy of modes under about 100 cm⁻¹ is damped by Grimme's formula. Only one conformer counts, so entropies and free energies of floppy molecules are rough. All the methods share these terms, and the spin–orbit shift.", "charges_and_bond_orders": "Intrinsic charges and spin populations come from the DFT code's own form of intrinsic atomic orbitals, and bond orders are Wiberg–Mayer indices in similar orbitals.", "spin_orbit_coupling": "Its shift is that of self-consistent two-component PBE0, in a triple-zeta basis with spin–orbit core potentials on heavy atoms. A light degenerate radical has its first-order lowering instead, and a free F, Cl or Br atom has its hydride's shift plus that lowering (an atom's from the DFT code's built-in PBE atom)."}, "check_against_measurements": "This reaction counts as unchecked, as the check had too few cases like it. On 30 measured exchange enthalpies (nearly all the mean, per ligand, of replacing all of a centre's halides, methyls or hydrides with HF or water), ωB97M-V is off by a mean of 5 kJ/mol (11%), and passes the marks that were set beforehand.", "check_of_the_search": "Of 139 random reactions that were searched again, with 2.5 times the effort and other random starts, 0 of 263 species and 2 of 32 saddles came out over 4 kJ/mol lower. The largest fall in a barrier was 41 kJ/mol (13%). The reaction enthalpies moved by a mean of 0.1 kJ/mol (0.04%). That leaves out 1 whose repeat hadn't ended.", "doubts": ["Some of these results are doubtful; see the notes after them."], "products_less_reactants": {"enthalpy_at_298_K_kJ_per_mol": {"ωB97M-V": -56.7, "PBE0-D3(BJ)": -41.3, "r²SCAN-D4": 11.3, "ωB97M(2)": -26.1, "CCSD(T)": -70.3}, "agreement": "The 5 values disagree on its sign. They span 82 kJ/mol, or 144% of ωB97M-V's.", "its_parts_kJ_per_mol": {"ωB97M-V electronic energy": -70.3, "spin–orbit shift": 2.3, "PBE0-D3(BJ) zero-point energy": 14.3, "heating to 298 K": -2.9}, "PBE0-D3(BJ)_entropy_at_298_K_J_per_mol_K": 50, "ωB97M-V_Gibbs_energy_at_1_bar_kJ_per_mol": {"298 K": -72, "500 K": -81, "700 K": -89}, "D3(BJ)_dispersion's_part_of_PBE0's_value_kJ_per_mol": 0.7}, "barrier": {"path": "One step, in the reactant's spin, in which one molecule of the co-reactant binds to the centre, and passes a hydrogen to the leaving ligand's donor atom. No other mechanism was searched, and one may be faster. Oxidative addition followed by reductive elimination, a common path on a centre with d electrons to spare, wasn't searched.", "no_result": "In 48 tries the learned potential OrbMol-v2 found no saddle point that joins these reactants and products. That doesn't show that there is none."}, "species": [{"species": "RuF6", "name": "ruthenium hexafluoride", "formula": "F6Ru", "spin": "triplet", "⟨S²⟩_in_ωB97M-V": 2.007, "spins_tried": ["singlet", "triplet"], "electronic_energies_of_other_low_spins_over_this_one_kJ_per_mol": {"broken-symmetry singlet (a mixture of spins, with ⟨S²⟩ = 1.00 in ωB97M-V)": {"ωB97M-V": 28.8, "PBE0-D3(BJ)": 29.0, "r²SCAN-D4": 30.2, "ωB97M(2)": 28.3}}, "starts_relaxed": {"by the learned potential": 34, "by DFT, until clearly higher": 11}, "in_PBE0-D3(BJ)": {"bonds_to_the_centre": [{"ligand": "F", "count": 6, "distances_Å": {"Ru–F": 1.808}, "bond_order": 0.74, "relaxed_force_constant_N_per_m": 181, "ligand's_intrinsic_charge_e": -0.38}], "angles_degrees": {"F–Ru–F": [89, 91, 180]}, "centre's_charge_e": {"intrinsic": 2.28, "Bader": 2.79}, "centre's_intrinsic_spin_population": 1.39, "dipole_moment_D": 0.0, "highest_filled_level_eV": -11.18, "orbital_gap_eV": 2.7, "zero_point_energy_kJ_per_mol": 35.0, "entropy_at_298_K_J_per_mol_K": 367, "strongest_harmonic_infrared_bands_[cm⁻¹,km/mol]": [[148, 6], [283, 19], [304, 29], [752, 730]], "atoms_Å": "Ru 0.000 0.000 0.000; F -1.218 -1.281 -0.383; F 1.194 -0.859 -1.053; F 1.218 1.280 0.383; F -1.194 0.859 1.053; F 0.563 -0.995 1.401; F -0.563 0.995 -1.401"}}, {"species": "H2", "name": "hydrogen", "formula": "H2", "smiles": "[H][H]", "spin": "singlet"}, {"species": "RuHF5", "name": "pentafluorohydridoruthenium", "formula": "HF5Ru", "spin": "triplet", "⟨S²⟩_in_ωB97M-V": 2.018, "spins_tried": ["singlet", "triplet"], "electronic_energies_of_other_low_spins_over_this_one_kJ_per_mol": {"broken-symmetry singlet (a mixture of spins, with ⟨S²⟩ = 0.91 in ωB97M-V)": {"ωB97M-V": 28.4, "PBE0-D3(BJ)": 29.6, "r²SCAN-D4": 30.6, "ωB97M(2)": 25.9}}, "starts_relaxed": {"by the learned potential": 34, "by DFT, until clearly higher": 10}, "in_PBE0-D3(BJ)": {"bonds_to_the_centre": [{"ligand": "H", "count": 1, "distances_Å": {"Ru–H": 1.56}, "bond_order": 0.72, "relaxed_force_constant_N_per_m": 258, "ligand's_intrinsic_charge_e": 0.15}, {"ligand": "F", "count": 3, "distances_Å": {"Ru–F": 1.821}, "bond_order": 0.71, "relaxed_force_constant_N_per_m": 422, "ligand's_intrinsic_charge_e": -0.4}, {"ligand": "F", "count": 1, "distances_Å": {"Ru–F": 1.859}, "bond_order": 0.72, "relaxed_force_constant_N_per_m": 311, "ligand's_intrinsic_charge_e": -0.41}, {"ligand": "F", "count": 1, "distances_Å": {"Ru–F": 1.844}, "bond_order": 0.69, "relaxed_force_constant_N_per_m": 372, "ligand's_intrinsic_charge_e": -0.45}], "angles_degrees": {"F–Ru–F": [80, 84, 85, 87, 97, 102, 136, 144, 171], "F–Ru–H": [67, 78, 82, 106, 138]}, "centre's_charge_e": {"intrinsic": 1.97, "Bader": 2.31}, "centre's_intrinsic_spin_population": 1.53, "dipole_moment_D": 1.34, "highest_filled_level_eV": -10.49, "orbital_gap_eV": 4.12, "zero_point_energy_kJ_per_mol": 50.9, "entropy_at_298_K_J_per_mol_K": 375, "strongest_harmonic_infrared_bands_[cm⁻¹,km/mol]": [[696, 27], [727, 215], [745, 160], [885, 106], [2158, 42]], "atoms_Å": "Ru 0.000 0.000 0.000; H -0.755 -0.368 1.314; F 0.364 -0.770 -1.609; F 0.307 -1.755 0.531; F 1.725 0.351 0.486; F -1.755 -0.080 -0.560; F -0.350 1.681 0.587"}}, {"species": "HF", "name": "hydrogen fluoride", "formula": "HF", "smiles": "F", "spin": "singlet"}], "notes_on_the_results": {"doubts": ["By the learned potential, RuHF5 has a rearranged form, with 1 F–H bond formed and 1 Ru–H bond broken, that is about 272 kJ/mol lower. The values are for the intact form."]}, "run_times": ["search over shapes, conformers and spins, with the learned potential OrbMol-v2, 4 runs (2 to 7 atoms): 10 to 38 s each on 4 vCPUs (AMD EPYC).", "PBE0-D3(BJ) relaxations and vibrations, in the DFT code, 4 runs (2 to 7 atoms): 3 to 7,822 s each on 4 vCPUs (AMD EPYC).", "single points in four functionals, with PBE0's charges and bond orders, in the DFT code, 6 runs (2 to 7 atoms): 9 to 385 s each on 4 vCPUs (AMD EPYC).", "PBE0 single points without and with spin–orbit coupling, in the DFT code, 4 runs (2 to 7 atoms): 3 to 108 s each on 4 vCPUs (AMD EPYC).", "CCSD(T) in a triple-zeta basis, and MP2 in a quadruple-zeta one, in the DFT code (7 atoms): 1,443 s on 16 vCPUs (AMD EPYC).", "CCSD(T) in a triple-zeta basis, and MP2 in a quadruple-zeta one, in the DFT code, 2 runs (2 atoms): 3 s each on 4 vCPUs (AMD EPYC).", "CCSD(T) in a triple-zeta basis, and MP2 in a quadruple-zeta one, in the DFT code (7 atoms): 788 s on 8 vCPUs (AMD EPYC).", "search for the saddle point, with the learned potential OrbMol-v2 (9 atoms): 322 s on 4 vCPUs (AMD EPYC)."]}